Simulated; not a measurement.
{"formula": "C7H7LiO4", "space_group": "P2_1/c", "property": "point defect", "of": {"defect": "C vacancy", "site": ["C", "4e", 0.3949, 0.2298, 0.0261]}, "method": {"name": "r²SCAN+rVV10 supercell at one k-point, searched from several starting structures in PBEsol, corrected for its size, and set against HSE06's band edges", "program": "VASP 6.6.1, with our DFT code for the band edges and the permittivity, and pydefect 0.10.1 for the correction"}, "notes": ["Only the nearest neighbours are listed, so longer bonds may be left out.", "The remaining notes are on the crystal's structure and ground state.", "The gap in r²SCAN+rVV10 is typically 20 to 30% too narrow, by our tests."], "caution": "Some of these results are doubtful; see the notes after them.", "structure": {"cell": {"a": 12.871, "b": 4.673, "c": 12.708, "beta": 109.86}, "sites": [["Li", "4e", 0.0037, 0.0501, 0.3523], ["H", "4e", 0.0959, -0.0215, 0.8491], ["H", "4e", 0.142, 0.2192, 0.7897], ["H", "4e", 0.1816, 0.6048, 0.7142], ["H", "4e", 0.2864, 0.5833, 0.4201], ["H", "4e", 0.3888, 0.0628, 0.7808], ["H", "4e", 0.4401, 0.2303, 0.4696], ["H", "4e", 0.488, -0.034, 0.6497], ["C", "4e", 0.1549, 0.7183, 0.5386], ["C", "4e", 0.2509, 0.5212, 0.5711], ["C", "4e", 0.2837, 0.118, 0.1757], ["C", "4e", 0.309, 0.0347, 0.9982], ["C", "4e", 0.3673, 0.177, 0.7019], ["C", "4e", 0.3949, 0.2298, 0.0261], ["C", "4e", 0.4224, 0.1235, 0.6274], ["O", "4e", 0.0737, 0.1379, 0.7946], ["O", "4e", 0.1136, 0.7035, 0.938], ["O", "4e", 0.1165, 0.7061, 0.1145], ["O", "4e", 0.2353, 0.0538, 0.2519]], "relaxed_in": "r²SCAN+rVV10", "starting_structure": "a measured one from the Crystallography Open Database"}, "values": {"stable_charges": null, "transition_levels": null, "formation_energy_with_fermi_level_at_valence_band_top_eV": null, "formation_energy_with_fermi_level_in_mid_gap_eV": null}, "ground_state": {"method": "r²SCAN+rVV10", "program": "our DFT code", "energy_above_hull_meV_per_atom": 133, "magnetic_order": "none"}, "notes_on_the_results": {"notes": ["Charges from +2 to −2 were calculated, in a supercell of 152 atoms whose images lie 9.3 Å apart. There, at one mean-value k-point, away from Γ, VASP relaxed ten defect structures with PBEsol, and then, with r²SCAN+rVV10, the best at each charge that the defect held. A relaxation stops, often at its first step in the second functional, once it is predicted to gain under 4 meV more in the first or 8 meV in the second, and that gain is counted. One that runs out of steps may have up to 50 meV left. The size correction (after Kumagai and Oba) uses a static permittivity of 3.3 to 4.3 by axis. Of three sites it is on the one that is lowest at a charge of 0, by 0.02 and 3.77 eV in PBEsol. Its other charges were started only there, and on another site its levels may differ. Of the seven sites that C has, only three were calculated.", "The band edges are HSE06's, by our DFT code, 4.3 eV apart. Aligned by the mean electrostatic potential, HSE06's valence-band top lies 0.41 eV below r²SCAN+rVV10's, and its conduction-band bottom 0.40 eV above r²SCAN+rVV10's, whose gap is 3.45 eV with the supercell's settings. Unless it is said below, a deep level stays put while those edges move, so its depth changes by that edge's shift.", "The defect's levels aren't settled, since at a charge of −1 a run didn't finish or didn't settle.", "The study goes on without counting those runs of the defect, so none of the numbers below is settled. That leaves no calculated state at a charge of −1, though one there may be stable. It may lie far lower, so any formation energy below may be far too high, and any charge beyond those that were calculated is a guess. The states that are counted give no level in the gap.", "At a charge of 0, one H atom nearby moves 1.9 Å, into the empty site, and then has 1 C at 1.10 Å, while 2 other H atoms move 1.0 to 1.5 Å, and 3 atoms have between them formed 1 C–H bond of 1.10 Å and 1 C–C bond of 1.50 Å.", "Formation energy, not settled: 0.54 eV with the Fermi level in mid-gap (0.54 eV at the valence-band top and 0.54 eV at the conduction-band bottom), with a chemical potential, counted from the element at 0 K, of 0.00 eV for C, in equilibrium with elemental C and solid CH₄ from the Materials Project. By these energies the crystal can't form from H₂ and O₂ at 1000 K and 1 bar (−0.71 eV for H and −1.10 eV for O), so, of the growths that its competing phases allow, the one that needs the least of those gases is taken, whether or not it is the best. These energies put the crystal 133 meV per atom above its competing phases of other formulas, so it is taken as level with them, which narrows the chemical potentials' range or fixes them.", "At a charge of −1 at least one starting structure didn't settle, or rearranged the whole cell, and is left out."], "on_the_method": {"known_error": "This sort of defect wasn't checked systematically, but donors' levels deeper than 0.1 eV were 0.4 eV from measured ones on average, and anion vacancies' 0.6 eV; formation energies were 0.5 eV off for Schottky and Frenkel pairs, nearly all in halides, and a like calculation of neutral oxygen vacancies was 0.8 eV off."}}, "run_times": {"this_property": ["Our DFT code, r²SCAN single point, 2 runs (76 atoms): 10 s (16 k-points) and 19 s (60 k-points) on 16 vCPUs (AMD EPYC).", "Our DFT code, r²SCAN single point with band energies, 3 runs (76 atoms): from 11 s (16 k-points, bands at 5 k-points) to 23 s (16 k-points, bands at 55 k-points) on 16 vCPUs (AMD EPYC), summing to 52 s.", "Our DFT code, HSE06 single point (76 atoms, 12 k-points): 2.0 min on 32 vCPUs (AMD EPYC).", "Our DFT code, r²SCAN DFPT Γ-point phonons, permittivity and Born charges with their ground state (76 atoms, 16 k-points, further k-points of its own for the field's response): 4.2 min on 16 vCPUs (AMD EPYC).", "pydefect, finite-size charge corrections, 8 runs: 2 to 4 s each on 4 vCPUs, summing to 24 s.", "Its runs, timed or not, include those on the perfect crystal, and any on an element, but not those behind its hull of competing phases."]}}